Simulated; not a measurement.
{"material": "amorphous As₃₀Ge₂₄Te₄₆", "nominal_atomic_percent": {"As": 30.0, "Ge": 24.0, "Te": 46.0}, "how_its_cells_were_made": "A learned potential (a NEP) cooled 6 melts of about 100 atoms (starting temperature 1200 K) at 0.7 K/ps, under 0.3 GPa, and another, PET-MAD, annealed them. VASP, in r²SCAN+rVV10 without spin, then relaxed each glass's atoms and volume at 0 K. The melts were cooled under a load, which was chosen to bring six trial glasses near their measured densities. So fast a quench leaves more disorder than a real glass has, and the composition may really crystallise or unmix.", "cell": "Number 6 of 6. One cell's values scatter about the glass's.", "atoms_in_the_cell": {"As": 30, "Ge": 24, "Te": 46}, "structure": {"method": "A learned potential's quench, last relaxed in r²SCAN+rVV10 by our DFT code.", "cubic_cell_side_angstrom": 14.727, "positions_angstrom": {"As": [[0.78, 9.01, 6.63], [11.29, 5.48, 13.93], [14.53, 14.62, 3.55], [0.89, 2.61, 10.27], [0.43, 13.99, 1.28], [4.47, 9.01, 0.02], [3.3, 6.3, 2.1], [12.67, 3.32, 2.35], [0.35, 3.33, 1.87], [4.01, 1.43, 9.0], [1.67, 9.68, 2.92], [11.34, 0.15, 6.94], [13.01, 13.46, 10.49], [11.64, 11.52, 9.83], [2.87, 10.95, 0.15], [0.87, 2.09, 3.91], [14.28, 9.56, 1.68], [9.37, 0.69, 10.37], [4.84, 8.24, 2.38], [0.71, 10.82, 4.92], [3.96, 3.92, 11.94], [7.63, 3.93, 11.29], [2.93, 7.91, 5.99], [8.47, 8.29, 0.42], [3.17, 1.4, 3.44], [3.52, 13.71, 9.23], [1.8, 10.69, 8.2], [9.04, 9.62, 8.89], [1.95, 2.32, 8.0], [11.83, 13.86, 12.67]], "Ge": [[6.64, 14.15, 4.07], [11.13, 8.76, 7.85], [7.28, 3.28, 5.69], [3.61, 11.74, 12.65], [11.91, 3.25, 14.72], [4.51, 4.3, 7.42], [13.55, 2.07, 9.01], [0.41, 1.5, 0.26], [2.82, 14.61, 1.49], [11.65, 0.48, 9.39], [9.8, 11.94, 5.71], [7.49, 5.35, 13.27], [10.79, 2.55, 6.57], [13.51, 7.21, 1.9], [12.87, 9.69, 11.03], [9.64, 2.66, 11.88], [8.3, 4.37, 0.77], [2.12, 9.03, 10.01], [7.25, 10.46, 3.02], [4.37, 12.76, 0.94], [6.02, 10.64, 9.16], [1.92, 7.39, 3.8], [10.45, 5.62, 8.59], [2.3, 6.5, 9.48]], "Te": [[1.92, 13.13, 11.27], [8.91, 14.02, 7.19], [11.42, 4.55, 11.46], [0.65, 5.17, 10.97], [12.47, 11.01, 7.4], [12.98, 3.88, 7.2], [8.78, 12.73, 3.19], [0.34, 0.24, 7.83], [7.05, 10.45, 0.27], [5.22, 0.59, 6.76], [12.69, 7.56, 9.58], [4.97, 12.0, 3.37], [7.02, 0.53, 1.65], [11.39, 9.6, 13.18], [3.02, 14.38, 5.39], [10.59, 6.92, 6.16], [11.03, 6.72, 2.55], [1.98, 7.53, 0.15], [13.05, 10.57, 3.81], [8.97, 3.28, 8.29], [9.59, 1.97, 14.45], [5.92, 2.17, 12.07], [6.31, 5.91, 6.28], [13.88, 6.12, 14.26], [8.15, 7.14, 9.31], [4.19, 10.77, 7.18], [7.88, 10.14, 6.56], [5.63, 13.27, 13.32], [5.9, 3.05, 1.1], [9.66, 3.4, 4.38], [4.38, 9.52, 11.28], [7.07, 6.74, 2.13], [14.39, 6.22, 4.15], [4.76, 5.57, 9.9], [2.02, 5.63, 6.97], [2.85, 1.46, 14.1], [8.48, 7.6, 12.31], [0.55, 9.41, 12.05], [13.63, 2.23, 13.03], [4.88, 5.7, 13.61], [5.57, 4.36, 3.79], [9.36, 13.36, 12.05], [10.28, 9.31, 2.12], [12.14, 0.83, 3.1], [12.69, 11.84, 14.12], [5.96, 13.22, 10.1]]}}, "density": {"method": "The volume that VASP's r²SCAN+rVV10 gave after the learned potential's quench.", "known_error": "It was about 4% under the measured density in 32 chalcogenide glasses and films.", "g_per_cm3": 5.13}, "thermal_conductivity": {"method": "Calculated by the harmonic theory of Allen and Feldman, in r²SCAN+rVV10 without spin, by our plane-wave PAW DFT code. That relaxed the cell's atoms again at its volume, to 0.003 eV/Å, and found its force constants by perturbation theory, at 300 eV and Γ. They were interpolated to 4×4×4 wavevectors. The long-ranged forces of the Born charges are left out in this cell, and the levels there are smeared by 0.05 eV. A mode's diffusivity sums its couplings to the others by the heat flux, and we gave that sum's delta function a Gaussian's standard deviation of 0.35 meV, which is four spacings of the lower half of the modes. The modes have Bose–Einstein statistics, and the structure is frozen at every temperature. Anharmonicity, the long free paths of sound waves, any electrons' heat and a film's interfaces are left out.", "known_error": "It usually reads low, and it failed its check on changes. For about 35 chalcogenide glasses and films at room temperature, it gave a median of about 0.75 of the measured value, and 0.6 to 1.15 for eight in ten. Most bulk selenides read about 0.7, as did Ge₂Sb₂Te₅, the best-measured film, while one laboratory's films and two Te-rich glasses mostly read high. It followed the changes among bulk Ge–Ga–Se glasses, but among like tellurides it did worse than assuming none. Other temperatures are unchecked, and many such glasses soften or crystallise below 600 K.", "at_300_k_w_per_m_k": 0.126, "along_x_y_and_z_at_300_k_w_per_m_k": [0.122, 0.133, 0.123], "by_temperature_w_per_m_k": {"100 K": 0.118, "150 K": 0.123, "200 K": 0.124, "250 K": 0.125, "300 K": 0.126, "400 K": 0.126, "500 K": 0.127, "600 K": 0.127}, "notes_on_the_results": {"cautions": ["Its response to a field was very uneven, or off by over 10% by the program's estimate, so it was run again without the field."]}}, "run_times": ["r²SCAN+rVV10 relaxation, perturbation theory with a field and Allen–Feldman sums in our DFT code (100 atoms): 1,118 s on 16 vCPUs (AMD EPYC).", "r²SCAN+rVV10 relaxation, perturbation theory and Allen–Feldman sums in our DFT code (100 atoms): 1,044 s on 16 vCPUs (AMD EPYC)."]}